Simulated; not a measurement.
{"formula": "Mn2Ga5", "space_group": "P4/mbm", "property": "magnetic moments under pressure", "method": {"name": "r²SCAN, from cells of slightly less and more volume with the shape and atoms relaxed, at 0 K", "program": "dft", "known_error": "In our tests of r²SCAN on three strongly magnetic metals, the net moment's fall with pressure was within 12% of the measured one in two of them, but three times too small in YFe₂, and in 29 crystals whose d ln m/d ln V was 1 or more, another meta-GGA found no magnetic order in half, and typically differed by a factor of two in the rest."}, "notes": ["The remaining notes are on the crystal's structure and ground state.", "r²SCAN can give a metal moments that are too large, or that the real one lacks, and can choose the wrong order."], "caution": "The crystal's structure or ground state is in some doubt; see the notes after the results.", "structure": {"cell": {"a": 8.781, "c": 2.696}, "sites": [["Mn", "4g", 0.1793, 0.6793, 0], ["Ga", "2c", 0, 0.5, 0.5], ["Ga", "8j", 0.0639, 0.2064, 0.5]], "relaxed_in": "r²SCAN", "starting_structure": "a measured one from the Crystallography Open Database"}, "values": {"log_moment_slope_with_log_volume": 1.63, "hydrostatic_bulk_modulus_GPa": 82.3}, "ground_state": {"method": "r²SCAN", "program": "dft", "energy_above_hull_meV_per_atom": 18, "magnetic_order": "ferromagnetic", "kind_of_order_is_decided_in_this_method": false}, "notes_on_the_results": {"notes": ["With 2% less and more volume (steps of 0.02 in ln V), and the shape and atoms relaxed, in the same magnetic order, the pressure changes by +1.85 and −1.44 GPa, which is a bulk modulus of 82.3 GPa. Each 1% of volume changes a by 0.34% and c by 0.33%.", "The integral of the spin density's size, which is 0.97 μB per atom, changes by −3.02% when squeezed and by +3.51% when stretched, so d ln m/d ln V is 1.63. The net moment changes by −0.126 and +0.186 μB per formula unit.", "The remaining notes are on the crystal's structure and ground state.", "The magnetic order is undecided, since the lowest states are too close to rank with confidence."]}, "run_times": {"this_property": ["r²SCAN relaxation in a fixed cell, 5 runs (14 atoms, 450 k-points, spin-polarised): from 44 s to 96 s (both of those: 3 steps) on 16 vCPUs (AMD EPYC), summing to 5.7 min."]}}